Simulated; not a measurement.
{"formula": "Fe2Ni3Zn", "space_group": "P4/mmm", "property": "relaxed structure and formation energy", "method": {"name": "r²SCAN", "program": "dft", "known_error": "On magnetic metals in our tests, it missed measured formation enthalpies by 0.08 eV per atom and volumes by 2% on average. Its competing phases and elements may have used any of our builds. Put on one zero, their energies agreed within 0.13 meV per atom in nine of ten, but about one magnetic run in fifty ended in another state."}, "notes": ["A learned potential took the relaxation's first steps, and DFT finished it. No distortion of lower symmetry was looked for, except any that an order of spins or orbitals brings, so the crystal may be unstable against one.", "The hull is built from a list of measured and predicted phases of these elements, in the same method. Most of those were relaxed by a learned potential and then loosely by DFT, which in a few left the potential's cell as it was.", "In our tests the cohesive energies of 22 transition metals missed by 0.4 eV per atom on average, and a compound carries its elements' errors in proportion.", "The states at the Fermi level are averaged over about 0.1 eV.", "A label such as Ni1 counts that element's sites, in the structure's order.", "The formation energy is relative to ferromagnetic bcc Fe, ferromagnetic fcc Ni and hcp Zn.", "Our list of phases has no other structure of this formula, so none was compared.", "r²SCAN puts the magnetic metals Cr, Fe and Co too low in energy beside many of their compounds, so one that has been made can seem unstable, most of all where that element is among its competing phases. In our tests, the formation energies of CoSb, Co₂P, Zr₂Co, HfCo₂, FeGe, FeSi and Cr₃Si lay about 0.1 to 0.2 eV per atom above measured ones, but those of Pt's alloys with Cr or Fe (CrPt₃, FePt, FePt₃ and Fe₃Pt) lay about as far below.", "r²SCAN can give a metal moments that are too large, or that the real one lacks, and can choose the wrong order."], "structure": {"cell": {"a": 2.557, "c": 10.387}, "sites": [["Fe", "2g", 0, 0, 0.1666], ["Ni", "1c", 0.5, 0.5, 0], ["Ni", "2h", 0.5, 0.5, 0.3317], ["Zn", "1b", 0, 0, 0.5]], "relaxed_in": "r²SCAN", "before_relaxation": {"source": "a calculated one from the Alexandria database", "space_group": "P4/mmm", "cell": {"a": 2.565, "c": 10.549}, "sites": [["Fe", "2g", 0, 0, 0.1658], ["Ni", "1c", 0.5, 0.5, 0], ["Ni", "2h", 0.5, 0.5, 0.329], ["Zn", "1b", 0, 0, 0.5]]}}, "values": {"formation_energy_eV_per_atom": -0.135, "energy_above_hull_meV_per_atom": 19, "cohesive_energy_eV_per_atom": 4.26, "band_gap_eV": 0.0, "states_at_fermi_level_per_eV_per_atom": 0.48, "unenhanced_sommerfeld_coefficient_mJ_per_K2_per_mol_of_atoms": 1.13, "density_g_per_cm3": 8.64, "volume_Å3_per_atom": 11.32, "magnetic_order": "ferromagnetic", "kind_of_order_is_decided_in_this_method": true, "net_moment_μB_per_formula_unit": 7.31, "dimensions_of_bonding": 3, "is_polar": false, "nearest_neighbours_Å": {"Fe–Ni": 2.49, "Ni–Zn": 2.51}, "neighbours": {"Fe": "8 Ni (4 at 2.49 and 4 at 2.50 Å) and 4 Fe at 2.56 Å [cuboctahedron]", "Ni1": "8 Fe at 2.50 Å and 4 Ni at 2.56 Å [cuboctahedron]", "Ni2": "4 Fe at 2.49 Å, 4 Zn at 2.51 Å and 4 Ni at 2.56 Å [cuboctahedron]", "Zn": "8 Ni at 2.51 Å and 4 Zn at 2.56 Å [cuboctahedron]"}, "shortest_distances_of_other_pairs_Å": {"Fe–Zn": 3.46}, "lowest_mixture_of_other_formulas": [{"formula": "FeNi", "space_group": "P4/mmm", "share_of_atoms": 0.667, "formation_energy_eV_per_atom": -0.105, "structure_is_from": "the Materials Project"}, {"formula": "NiZn", "space_group": "P4/mmm", "share_of_atoms": 0.333, "formation_energy_eV_per_atom": -0.254, "structure_is_from": "the Materials Project"}], "energy_above_that_mixture_meV_per_atom": 19}, "notes_on_the_results": {"notes": ["The relaxed crystal is itself among the listed phases, one from Alexandria."]}, "run_times": {"relaxation_and_ground_state": ["The learned potential PET-OMat, first guess at the structure, which DFT may not use (6 atoms): 12 s on 4 vCPUs (AMD EPYC).", "r²SCAN single point, 17 runs: from 10 s (6 atoms, 484 k-points, light settings) to 41 s (12 atoms, 256 k-points, spin-polarised, light settings) on 4 vCPUs (Intel Xeon), summing to 6.6 min.", "r²SCAN single point, 3 runs (spin-polarised): from 12 s (12 atoms, 784 k-points) to 18 s (24 atoms, 128 k-points, light settings) on 16 vCPUs (AMD EPYC), summing to 44 s.", "r²SCAN relaxation, 3 runs (spin-polarised): from 9 s (6 atoms, 600 k-points, 5 steps) to 22 s (12 atoms, 784 k-points, 5 steps) on 16 vCPUs (AMD EPYC), summing to 48 s.", "r²SCAN single point (12 atoms, 256 k-points, spin-polarised, light settings): 59 s on 4 vCPUs (Intel Xeon).", "r²SCAN single point with band energies (6 atoms, 1,568 k-points, bands at 313 k-points, spin-polarised): 11 s on 16 vCPUs (AMD EPYC).", "Together these used 59 vCPU-minutes."]}}